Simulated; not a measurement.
{"material": "amorphous B₆₁H₃₃C₆ at 1.911 g/cm³", "family": "covalent amorphous films", "design": {"base": "B", "second": "H", "second_percent": 33, "third": "C", "third_percent": 6, "fourth": null, "fourth_percent": 0, "packing": 92}, "nominal_atomic_percent": {"B": 61.0, "C": 6.0, "H": 33.0}, "method": "One cell of this glass, which learned potentials quenched from the melt and DFT then relaxed. One cell's values scatter about the glass's. Springs hindered gas molecules from forming while it was hot, and where there is Si they also hinder any O from bonding to C or H. The density is an input. So fast a quench leaves far more dangling bonds than a real film has, and the composition may really crystallise or unmix. VASP then calculated the cells in r²SCAN+rVV10 at one k-point, without spin. A cell counts as relaxed if no force is over 0.15 eV/Å. A learned potential proposes how the ions follow a strain or a field, and directions in which it slides are pinned. That can leave one cell's modulus a fifth too high. The moduli are Voigt's averages, an upper bound. Neighbours are counted within 0.4 Å of the sum of their covalent radii but not across four-membered rings, and their means are over the atoms other than hydrogen. The mean bond length averages each kind of bond's median, and leaves out bonds to hydrogen. The formation energy is from the elements' crystals and molecules, whose runs had their own cutoff and k-meshes, with no correction. The electrons' responses are plain r²SCAN's. The spectrum is of independent electrons on a finer mesh, with the empty bands raised by HSE06's shift. The index is at 633 nm, from ε∞ in a finite field, with that spectrum's dispersion. A defect's absorption can pull a cell's index below √ε∞.", "check_against_measurements": {"summary": "Against measurements on deposited films, at their measured densities, this method's mean error, and its root-mean-square error in a change, were: Young's modulus 15% high and 31% (9 cases, and 4 with no value); index 31% high and 76% (10 cases, and 7 with no value); dielectric constant κ 4% low and 23% (13 cases, and 1 with no value). Over amorphous materials of all sorts, they were 1% high and 2% for 50 bond lengths, and 1% high and 13% for 53 coordination numbers. The index did no better than predicting no change. No formation energy or thermal conductivity was compared.", "properties": {"Young's modulus": {"bar": "missed, with an error in a change of 31%, against a bar of 22% and 143% for predicting no change", "least_change_taken_as_resolved": "37%"}, "dielectric constant κ": {"bar": "missed, with an error in a change of 23%, against a bar of 15% and 40% for predicting no change", "least_change_taken_as_resolved": "27%"}, "mean bond length": {"bar": "missed, with an error in a change of 2.7% among films, against a bar of 2% and 22% for predicting no change", "least_change_taken_as_resolved": "4%"}, "mean coordination number": {"bar": "missed, with an error in a change of 13% (15% among films), against a bar of 10% and 69% for predicting no change", "least_change_taken_as_resolved": "17%"}}, "failed": {"refractive index": "an error in a change of 76%, against a bar of 3.5% and 18% for predicting no change"}}, "caution": "Some of these results are doubtful; see the notes after them.", "atoms_in_the_cell": {"B": 79, "C": 8, "H": 43}, "density_g_per_cm3": 1.911, "mean_coordination": 5.954, "mean_bond_length_angstrom": 1.758, "formation_energy_ev_per_atom": 0.105, "pressure_gpa": 9.298, "hse06_gap_between_levels_at_gamma_ev": 1.268, "failures": ["It gave no response to a field. The electrons didn't reach self-consistency.", "It gave no elastic constants. The learned potential, which proposes the ions' moves, kept sliding into other minima."], "structure_from_the_learned_potential": {"cubic_cell_side_angstrom": 9.522, "positions_angstrom": {"B": [[1.837, 7.685, 1.473], [6.121, 5.839, 6.022], [6.116, 2.872, 4.411], [4.41, 9.054, 6.322], [5.13, 8.146, 1.152], [4.751, 1.791, 0.187], [6.098, 5.314, 2.792], [0.111, 3.41, 6.61], [1.796, 1.237, 8.219], [3.488, 8.98, 3.4], [3.976, 1.359, 6.011], [2.529, 7.531, 3.118], [1.236, 6.163, 4.986], [3.579, 2.331, 1.351], [2.318, 3.568, 4.618], [8.649, 4.514, 4.0], [1.365, 2.817, 9.063], [6.995, 3.814, 3.001], [3.013, 0.204, 6.976], [3.315, 2.087, 4.307], [6.989, 7.018, 5.076], [3.027, 0.209, 8.812], [9.131, 0.706, 6.304], [1.346, 4.237, 1.932], [2.424, 4.745, 3.274], [5.222, 9.339, 3.702], [0.747, 0.212, 3.106], [5.582, 4.111, 5.607], [2.371, 1.847, 6.579], [2.533, 3.019, 7.827], [3.045, 3.928, 1.842], [6.229, 8.284, 2.618], [2.341, 9.292, 0.805], [0.184, 0.378, 7.897], [0.867, 7.996, 2.946], [7.002, 2.889, 5.861], [0.756, 9.061, 1.496], [1.294, 0.556, 6.628], [3.446, 8.305, 1.76], [5.502, 6.067, 4.352], [0.916, 3.829, 3.579], [6.221, 8.985, 6.939], [6.779, 6.825, 3.336], [0.085, 1.709, 8.942], [2.359, 0.844, 3.477], [1.901, 8.732, 5.812], [8.741, 1.882, 7.483], [4.144, 6.782, 0.893], [4.392, 8.336, 4.737], [8.294, 6.383, 4.122], [7.815, 5.477, 2.76], [5.698, 9.246, 5.291], [4.789, 1.435, 1.869], [9.28, 3.295, 8.364], [3.294, 0.562, 2.049], [1.207, 4.095, 7.845], [7.448, 1.368, 6.49], [7.91, 5.803, 5.91], [2.874, 6.129, 5.693], [8.362, 4.051, 5.654], [1.726, 7.166, 6.445], [1.757, 3.423, 6.279], [3.685, 3.677, 3.517], [3.987, 6.714, 4.556], [5.286, 4.197, 3.806], [0.593, 4.594, 5.177], [5.086, 1.371, 4.564], [5.774, 0.123, 1.945], [1.892, 2.78, 1.148], [6.987, 4.488, 6.602], [0.666, 7.855, 5.248], [4.784, 2.433, 3.268], [1.89, 8.865, 4.097], [7.82, 3.005, 4.344], [0.673, 2.62, 2.369], [3.377, 7.766, 5.98], [1.37, 2.197, 4.124], [0.829, 1.94, 5.721], [1.661, 1.068, 1.859]], "C": [[0.071, 7.193, 4.084], [7.995, 0.103, 5.482], [7.953, 6.804, 9.142], [3.935, 6.268, 8.957], [7.346, 0.119, 1.839], [7.055, 8.496, 5.735], [2.601, 6.152, 3.968], [5.883, 2.549, 9.034]], "H": [[9.382, 8.866, 8.361], [0.722, 5.01, 1.303], [7.001, 4.476, 7.775], [5.785, 2.736, 7.975], [7.713, 1.002, 2.351], [4.667, 1.968, 6.746], [1.434, 7.031, 7.581], [8.946, 6.366, 9.053], [7.758, 7.447, 8.289], [9.276, 0.597, 3.566], [3.805, 4.401, 1.075], [8.45, 2.079, 4.032], [8.505, 3.964, 8.953], [1.283, 5.236, 8.096], [3.273, 8.596, 8.537], [9.082, 2.417, 2.056], [9.352, 8.987, 0.805], [5.598, 5.309, 1.728], [3.221, 5.162, 6.251], [4.65, 5.46, 8.767], [7.948, 8.805, 2.222], [3.641, 3.279, 8.132], [4.586, 3.915, 6.199], [3.909, 6.094, 1.794], [7.077, 3.176, 2.006], [6.854, 2.075, 9.187], [7.212, 6.007, 9.175], [6.681, 0.682, 7.35], [5.513, 6.351, 6.893], [8.039, 0.339, 4.431], [8.394, 5.546, 1.738], [8.691, 6.298, 6.649], [1.589, 6.775, 0.765], [5.573, 7.003, 1.008], [9.033, 1.414, 0.395], [4.124, 7.016, 8.195], [2.946, 5.849, 8.808], [7.57, 0.122, 0.776], [5.386, 8.656, 0.106], [5.955, 3.517, 0.016], [7.91, 7.382, 0.539], [4.208, 0.801, 8.969], [5.846, 8.5, 7.955]]}}, "structure_relaxed_by_dft": {"cubic_cell_side_angstrom": 9.522, "positions_angstrom": {"B": [[1.778, 7.725, 1.454], [6.147, 5.789, 6.075], [6.125, 2.871, 4.395], [4.313, 8.967, 6.433], [5.151, 8.212, 1.135], [4.869, 1.823, 0.188], [6.104, 5.298, 2.782], [0.127, 3.344, 6.561], [1.771, 1.176, 8.161], [3.445, 8.993, 3.341], [4.051, 1.333, 6.117], [2.499, 7.539, 3.092], [1.309, 6.118, 5.004], [3.608, 2.416, 1.892], [2.328, 3.575, 4.525], [8.674, 4.493, 3.986], [1.372, 2.743, 9.027], [7.032, 3.814, 2.986], [2.975, 0.253, 7.024], [3.274, 2.067, 4.31], [6.963, 6.976, 5.111], [2.953, 0.14, 8.83], [9.157, 0.635, 6.247], [1.338, 4.28, 1.896], [2.459, 4.792, 3.224], [5.162, 9.321, 3.75], [0.734, 0.245, 3.128], [5.599, 4.107, 5.591], [2.379, 1.819, 6.544], [2.564, 3.02, 7.763], [3.03, 3.999, 1.71], [6.241, 8.268, 2.66], [2.29, 9.318, 0.806], [0.179, 0.299, 7.825], [0.824, 8.027, 2.958], [7.008, 2.857, 5.845], [0.7, 9.1, 1.499], [1.32, 0.505, 6.57], [3.42, 8.331, 1.734], [5.528, 5.982, 4.402], [0.91, 3.822, 3.538], [6.233, 9.068, 6.913], [6.785, 6.795, 3.353], [0.071, 1.636, 8.906], [2.357, 0.835, 3.461], [2.045, 8.673, 5.811], [8.735, 1.782, 7.476], [4.198, 6.823, 0.904], [4.284, 8.341, 4.736], [8.301, 6.375, 4.137], [7.841, 5.479, 2.758], [5.472, 9.427, 5.353], [4.818, 1.431, 1.778], [9.297, 3.245, 8.312], [3.258, 0.594, 2.019], [1.24, 4.051, 7.848], [7.42, 1.36, 6.486], [7.95, 5.76, 5.901], [2.962, 6.044, 5.672], [8.38, 3.997, 5.633], [1.785, 7.111, 6.445], [1.785, 3.419, 6.252], [3.709, 3.676, 3.343], [4.061, 6.696, 4.602], [5.319, 4.184, 3.78], [0.719, 4.533, 5.195], [5.021, 1.423, 4.601], [5.754, 0.122, 2.083], [1.843, 2.818, 1.106], [7.021, 4.452, 6.597], [0.761, 7.757, 5.248], [4.805, 2.387, 3.272], [1.915, 8.858, 4.087], [7.834, 2.983, 4.327], [0.626, 2.682, 2.295], [3.459, 7.606, 6.077], [1.368, 2.208, 4.085], [0.811, 1.868, 5.647], [1.6, 1.117, 1.871]], "C": [[0.036, 7.238, 4.09], [7.964, 0.075, 5.45], [7.852, 6.764, 9.153], [3.969, 6.285, 8.984], [7.343, 0.128, 1.941], [7.025, 8.492, 5.763], [2.639, 6.186, 3.937], [5.87, 2.735, 9.043]], "H": [[9.366, 8.78, 8.287], [0.737, 5.066, 1.259], [7.039, 4.399, 7.767], [5.741, 2.914, 7.985], [7.692, 1.02, 2.458], [4.747, 1.899, 6.879], [1.445, 6.983, 7.572], [8.848, 6.341, 9.026], [7.567, 7.307, 8.256], [9.299, 0.671, 3.609], [3.743, 4.458, 0.894], [8.459, 2.052, 4.007], [8.534, 3.919, 8.919], [1.286, 5.194, 8.119], [3.48, 8.624, 8.624], [9.036, 2.461, 1.986], [9.294, 9.012, 0.81], [5.594, 5.322, 1.715], [3.249, 5.05, 6.208], [4.685, 5.47, 8.809], [8.003, 8.844, 2.282], [3.659, 3.313, 8.093], [4.593, 3.854, 6.151], [3.942, 6.157, 1.833], [7.084, 3.181, 1.98], [6.879, 2.32, 9.193], [7.144, 5.955, 9.332], [6.677, 0.722, 7.395], [5.555, 6.305, 6.954], [8.018, 0.279, 4.392], [8.413, 5.581, 1.734], [8.751, 6.22, 6.652], [1.543, 6.84, 0.709], [5.574, 7.048, 1.012], [9.082, 1.369, 0.404], [4.158, 6.999, 8.181], [2.978, 5.857, 8.845], [7.504, 0.18, 0.863], [5.426, 8.736, 0.099], [5.887, 3.693, 0.057], [7.867, 7.436, 0.487], [4.128, 1.02, 9.003], [5.711, 8.601, 7.889]]}}, "notes_on_the_results": {"known_limit": "A later test found that the cells of amorphous B₆₁H₃₃C₆ at 1.911 g/cm³ (a packing of 92) have partly unmixed. On average, B is 83% of the atoms in a cell's richer half and 39% in the other, where a random mix would give about 68% and 54%. The means over the cells may therefore depend on their size, and needn't be a uniform film's. "}, "run_times": ["melt and quenches on learned NEPs in LAMMPS, and an anneal on PET-MAD-S 1.6, 6 runs (129 to 132 atoms): 10,218 to 10,458 s each on 4 vCPUs (AMD EPYC).", "r²SCAN+rVV10 relaxation in VASP, 6 runs (129 to 132 atoms): 537 to 999 s each on 16 vCPUs (AMD EPYC, Intel Xeon).", "r²SCAN response to a field in VASP, with no result, 2 runs: 2,227 to 2,982 s each on 16 vCPUs (AMD EPYC).", "r²SCAN+rVV10 elastic constants in VASP, with no result, 2 runs: 441 to 586 s each on 16 vCPUs (AMD EPYC, Intel Xeon).", "HSE06 levels in VASP, 4 runs (129 to 132 atoms): 34 to 126 s each on 16 vCPUs (AMD EPYC, Intel Xeon).", "r²SCAN optical spectrum in VASP, 4 runs (129 to 132 atoms): 146 to 281 s each on 16 vCPUs (AMD EPYC, Intel Xeon).", "r²SCAN+rVV10 elastic constants in VASP, 4 runs (129 to 132 atoms): 1,118 to 3,792 s each on 16 vCPUs (AMD EPYC).", "r²SCAN response to a field in VASP, 2 runs (129 to 132 atoms): 360 to 1,149 s each on 16 vCPUs (AMD EPYC, Intel Xeon).", "r²SCAN+rVV10 force constants in VASP, 2 runs (129 to 132 atoms): 632 to 667 s each on 16 vCPUs (AMD EPYC)."]}